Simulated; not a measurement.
{"formula": "Na2BeF4", "space_group": "Pnma", "property": "refractive index and optical absorption", "method": {"name": "r²SCAN by independent particles, moved to HSE06's gap, without excitons, local fields, phonons or spin–orbit coupling", "program": "dft", "known_error": "In our tests on 54 crystals with direct gaps over 1.2 eV, it missed the refractive index measured below the gap by 3% on average, while Abbe numbers were about a quarter too high, and absorption near the edge was often only half the measured."}, "notes": ["The onsets rest on HSE06's gap, which is too narrow in such halides, and leave out excitons, which lower a real edge and so take back part of that error. In our tests on five, that gap lay from 1.5 eV under the measured edge of absorption to 0.3 above it.", "The remaining notes are on the crystal's structure and ground state.", "The gap of a halide in r²SCAN is typically 25 to 35% too narrow, by our tests."], "values": {"refractive_index_at_long_wavelengths": 1.31, "electronic_permittivity": 1.71, "refractive_index_at_589_nm": 1.31, "birefringence_at_long_wavelengths": 0.001, "birefringence_at_589_nm": 0.001, "abbe_number": 120, "onset_of_direct_absorption_at_1_per_μm_eV": 9.42, "onset_above_band_gap_eV": 0.28, "onset_of_direct_absorption_at_10_per_μm_eV": 9.9, "direct_absorption_at_589_nm_per_μm": 0, "efficiency_of_an_ideal_solar_cell_0.5_μm_thick_by_direct_absorption_percent": 0.0}, "structure": {"cell": {"a": 10.848, "b": 6.509, "c": 4.863}, "sites": [["Na", "4a", 0, 0, 0], ["Na", "4c", 0.2213, 0.25, 0.4874], ["Be", "4c", 0.4041, 0.25, 0.9258], ["F", "4c", 0.038, 0.25, 0.696], ["F", "4c", 0.4063, 0.25, 0.2426], ["F", "8d", 0.1611, 0.5576, 0.3024]], "relaxed_in": "r²SCAN", "starting_structure": "a calculated one from the Materials Project"}, "ground_state": {"method": "r²SCAN", "program": "dft", "energy_above_hull_meV_per_atom": 0, "magnetic_order": "none"}, "notes_on_the_results": {"notes": ["Every transition is moved up by 1.42 eV, which makes the least direct gap 9.14 eV, as in HSE06. That is also its band gap.", "The transition across r²SCAN's least direct gap, at Γ, is forbidden or nearly so: its Kane energy 2|p|²/m is under 0.01 eV. The first transition at that point whose mean Kane energy is 1 eV or more lies 0.27 eV higher.", "Some polarisation reaches 1 per μm at 9.40 eV, and at 9.52 eV all of them do, a spread of 0.12 eV. By axis, it is first reached at 9.41 eV along a, 9.40 eV along b and 9.52 eV along c.", "Up to 16 eV, the mean ε₂, smoothed by 0.1 eV, has a peak of 0.59 at 11.9 eV."]}, "run_times": {"this_property": ["HSE06 single point with band energies (28 atoms, 18 k-points, bands at 6 k-points): 25 s on 16 vCPUs (AMD EPYC).", "r²SCAN single point with independent-particle optics, 2 runs (28 atoms, 48 k-points): 22 s (1 k-point for the optics, 63 empty bands) and 10 min (93 empty bands, k·p interpolation between the k-points) on 4 vCPUs (AMD EPYC).", "Together these used 49 vCPU-minutes."]}}